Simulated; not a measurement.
{"formula": "USi3", "space_group": "Pm-3m", "property": "orbital make-up of the electronic states", "method": {"name": "r²SCAN, with Löwdin's projections of the states", "program": "our DFT code", "known_error": "In our tests on 61 crystals, our DFT code and VASP agreed within 0.05 eV on a centre and 1 point on a share nine times in ten, but another choice of orbitals often changes a share by 10 to 60% of itself, and typically moves a centre by 0.1 eV, or by 0.3 for an early metal's d and 0.7 for a metal's p."}, "notes": ["Our DFT code projects the states on free atoms' orbitals, made orthogonal by Löwdin's method, and our own script averages over energy, so counts and shares are approximate.", "A shell's centre is the mean energy of the middle 80% of its filled states, over all its element's atoms, and its marks are the means around their 10% and 90% points. Its count includes its share of the bonds, so a formally empty shell has one too.", "Energies are from the Fermi level, and states are counted down to −12 eV, or −17 for U 6d and Si 3p. A shell may have gaps between its marks, so its centre is a mean and needn't be a level. Weight in a distant band can pull a mark far out, and the centre too.", "In reality the 5f states of U are much changed by spin–orbit coupling and by correlation, which are left out, so their figures are only a rough guide.", "Densities of states are of both spins, and are converged to about 5%, except beside narrow peaks and in dips. Those at the Fermi level are averaged over about 0.1 eV, so beside a steep edge they take in its tail.", "The rest of the states lies in shells that aren't named, such as most elements' outer s, or in no orbital, as between the atoms. Most metals' empty p shells aren't projected on, so their neighbours' counts and shares take in part of that weight.", "The d shell of U is wide enough to take in part of the neighbours' states, so its weight in the filled states and at the Fermi level can be too high.", "The remaining notes are on the crystal's structure and ground state.", "A partly filled 5f shell has several states in r²SCAN, and a calculation can end in one that is up to 0.1 eV per atom above the lowest, with another gap and another ranking of the magnetic orders. In our tests, r²SCAN's volumes for metals with moments on uranium ran from 4% too small to 7% too large.", "DFT can miss strong correlation in the 5f bands of uranium, so the real states at the Fermi level may be quite different."], "caution": "The crystal's structure or ground state is in some doubt; see the notes after the results.", "values": {"filled_shells": {"U 6d": {"electrons_per_atom": 3.4, "centre_eV": -4.67, "lower_mark_eV": -9.1, "upper_mark_eV": -1.5}, "U 5f": {"electrons_per_atom": 3.2, "centre_eV": -1.08, "lower_mark_eV": -3.2, "upper_mark_eV": -0.2}, "Si 3p": {"electrons_per_atom": 2.3, "centre_eV": -3.69, "lower_mark_eV": -8.6, "upper_mark_eV": -1.0}}, "states_at_the_fermi_level_per_eV_per_atom": 0.46, "mean_states_per_eV_per_atom_in_ranges_from_the_fermi_level": {"−1.5 to 0 eV": 0.67, "−0.3 to 0 eV": 0.54, "0 to 0.3 eV": 0.67, "0 to 1.5 eV": 1.37}, "shares_at_the_fermi_level_percent": {"U 5f": 64, "Si 3p": 22, "U 6d": 7, "the rest": 7}, "states_at_the_fermi_level_per_eV_per_atom_of_its_element": {"U 6d": 0.12, "U 5f": 1.17, "Si 3p": 0.13}}, "structure": {"cell": {"a": 4.026}, "sites": [["U", "1a", 0, 0, 0], ["Si", "3c", 0, 0.5, 0.5]], "relaxed_in": "r²SCAN", "starting_structure": "a measured one from the Crystallography Open Database"}, "ground_state": {"method": "r²SCAN", "program": "our DFT code", "energy_above_hull_meV_per_atom": 13, "magnetic_order": "antiferromagnetic"}, "notes_on_the_results": {"notes": ["Within 1.5 eV of the Fermi level the density of states, per eV and atom and averaged over about 0.1 eV, is highest (2.67) at +1.30 eV. Within 1.5 eV of the Fermi level it is lowest (0.45) at −0.05 eV.", "The remaining notes are on the crystal's structure and ground state.", "The ground state's moments on uranium are the spins alone, without the orbital moments that spin–orbit coupling brings. The real moments on uranium, and their order, may be quite different, and in many such metals they vanish.", "Only some starts reach its moments, and DFT often gives such a metal moments that the real one lacks, so this one's may not be real.", "In its magnetic order, a distortion strains the crystal by up to 0.7%, which is averaged out in the structure that is given.", "Spin–orbit coupling takes the ground state's density of states at the Fermi level from 0.46 to 0.72 per eV per atom. So large a change may come from a sharp peak, and is then unreliable.", "Spin–orbit coupling takes the ground state's largest spin moment from 1.10 to 0.72 μB."]}, "run_times": {"this_property": ["Our DFT code, r²SCAN single point with density of states (8 atoms, 405 k-points, 2,304-point k-mesh for the density of states, spin-polarised): 16 s on 16 vCPUs (AMD EPYC)."]}}